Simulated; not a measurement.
{"formula": "Au2Pb", "space_group": "Fd-3m", "property": "relaxed structure and formation energy", "method": {"name": "r²SCAN", "program": "dft", "known_error": "On alloys and other crystals with few anions or none in our tests, it missed measured formation enthalpies by 0.05 eV per atom and volumes by 1.5% on average. Its competing phases and elements may have used one too. Put on one zero, their energies agreed within 0.13 meV per atom in nine of ten, but about one magnetic run in fifty ended in another state."}, "notes": ["A learned potential took the relaxation's first steps, and DFT finished it. No distortion of lower symmetry was looked for, except any that an order of spins or orbitals brings, so the crystal may be unstable against one.", "The hull is built from a list of measured and predicted phases of these elements, in the same method. Most of those were relaxed by a learned potential and then loosely by DFT, which in a few left the potential's cell as it was.", "In our tests the cohesive energies of 22 transition metals missed by 0.4 eV per atom on average, and a compound carries its elements' errors in proportion.", "Without spin–orbit coupling, which lowers free atoms of Tl, Pb, Bi and Po, the cohesive energy is too high.", "The states at the Fermi level are averaged over about 0.1 eV.", "The formation energy is relative to fcc Au and fcc Pb.", "A real form can lie above another if it is made at high pressure or temperature. DFT can also misrank two forms, as r²SCAN puts rutile above anatase, and hcp Co above bcc."], "values": {"formation_energy_eV_per_atom": -0.058, "energy_above_hull_meV_per_atom": 14, "cohesive_energy_eV_per_atom": 3.28, "band_gap_eV": 0.0, "states_at_fermi_level_per_eV_per_atom": 0.18, "unenhanced_sommerfeld_coefficient_mJ_per_K2_per_mol_of_atoms": 0.42, "density_g_per_cm3": 15.35, "volume_Å3_per_atom": 21.68, "magnetic_order": "none", "formation_energy_with_spin_orbit_eV_per_atom": -0.007, "band_gap_with_spin_orbit_eV": 0.0, "states_at_fermi_level_with_spin_orbit_per_eV_per_atom": null, "dimensions_of_bonding": 3, "is_polar": false, "nearest_neighbours_Å": {"Au–Au": 2.84, "Au–Pb": 3.33}, "neighbours": {"Au": "6 Au at 2.84 Å and 6 Pb at 3.33 Å [icosahedron]", "Pb": "12 Au at 3.33 Å and 4 Pb at 3.48 Å"}, "lowest_mixture_of_other_formulas": [{"formula": "AuPb", "space_group": "P6_3/mmc", "share_of_atoms": 0.667, "formation_energy_eV_per_atom": -0.107, "structure_is_by_analogy": true}, {"formula": "Au", "share_of_atoms": 0.333}], "energy_above_that_mixture_meV_per_atom": 14}, "measured": ["Measured at an unlisted temperature: a = 7.927 Å (Strukturbericht 3, 612, 1934; COD 1510457). Cells that old were often given in kX units, and so may be 0.2% too short. The relaxed volume is 4.5% larger.", "The measured enthalpy of formation is −0.0321 eV per atom, at 298 K, by solution calorimetry in liquid lead, taken here to be of the form with space group Fd-3m (Bouhajib et al., Journal of Alloys and Compounds, 1999).", "The measured plasma energy is 3.9 eV, a mean that includes the distorted phases below 97 K, from 9 to 300 K, by optical reflectivity, on a single crystal (Kemmler et al., arXiv:1810.10487, 2018).", "A measured enthalpy of formation is usually for about 298 K, and from the elements in their standard states. It includes zero-point motion and the heat that the compound and its elements take up from 0 K, which a calculated formation energy leaves out.", "Measured on Au2Pb (Pbcn): Sommerfeld coefficient 0.733 mJ/(K² mol of atoms) (from 1.3 to 2.5 K, by heat capacity, on a single crystal).", "Measured: band gap 0 eV (a metal, no gap).", "Measured: formation enthalpy -1.2 kJ/mol (MgCu2 type (C15), 298 K).", "Measured: formation enthalpy -9.3 kJ/mol (298 K, drop solution calorimetry in liquid lead).", "Measured: volume 20.75 Å³/atom (diffraction)."], "structure": {"origin_choice": 2, "cell": {"a": 8.043}, "sites": [["Au", "16c", 0, 0, 0], ["Pb", "8b", 0.375, 0.375, 0.375]], "relaxed_in": "r²SCAN", "before_relaxation": {"source": "a measured one from the Crystallography Open Database", "space_group": "Fd-3m", "origin_choice": 2, "cell": {"a": 7.927}, "sites": [["Au", "16c", 0, 0, 0], ["Pb", "8b", 0.375, 0.375, 0.375]]}}, "notes_on_the_results": {"notes": ["The values with spin–orbit coupling rest on a further run, with no atom moved. All the others leave it out. In our tests on four compounds of Pb, formation energies lay 0.12 eV per atom below measured enthalpies on average without the coupling, and 0.03 below with it. Its states at the Fermi level have no value with spin–orbit coupling, since the further runs, on their own k-points, don't agree well enough with the ground state.", "Another structure of this formula, one from the Materials Project in space group Pbcn, lies 6 meV per atom below the crystal. That structure has a formation energy of −0.063 eV per atom and 21.6 Å³ per atom, and is listed with 24 atoms in its primitive cell. On its own mesh of k-points, that structure's gap is zero in r²SCAN. The Materials Project or the COD lists a sample in that space group.", "The relaxed crystal is itself among the listed phases, one from the Materials Project, and the Materials Project or the COD lists a sample in its space group.", "No moments survive from a start with parallel spins.", "It has no gap, as the valence and conduction bands overlap, by at least 0.28 eV.", "With spin–orbit coupling it has no gap, as the valence and conduction bands overlap by at least 0.17 eV. Without it there is none, as they overlap by at least 0.28 eV. The two overlaps come from different k-points, so a change in them needn't all be the coupling's."]}, "run_times": {"relaxation_and_ground_state": ["r²SCAN single point, 4 runs (6 atoms): from 6 s (5×5×5 k-mesh, light settings) to 8 s (8×8×8 k-mesh) on 4 vCPUs (AMD EPYC), summing to 29 s.", "r²SCAN relaxation, 3 runs (6 atoms): from 8 s (5×5×5 k-mesh, 5 steps) to 13 s (9×9×9 k-mesh, 4 steps) on 4 vCPUs (AMD EPYC), summing to 29 s.", "r²SCAN single point with band energies, 4 runs (6 atoms, 7×7×7 k-mesh): from 7 s (bands at 32 k-points) to 18 s (bands at 202 k-points) on 4 vCPUs (AMD EPYC), summing to 45 s.", "r²SCAN single point with density of states (6 atoms, 5×5×5 k-mesh, 10×10×10 k-mesh for the density of states): 5 s on 4 vCPUs (AMD EPYC).", "r²SCAN+SOC single point with density of states (6 atoms, 5×5×5 k-mesh, 10×10×10 k-mesh for the density of states): 16 s on 16 vCPUs (AMD EPYC).", "r²SCAN+SOC single point with band energies (6 atoms, 5×5×5 k-mesh, bands at 11 k-points): 12 s on 4 vCPUs (AMD EPYC).", "Together these used 12 vCPU-minutes."]}}